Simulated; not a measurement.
{"formula": "Y2IrAu", "space_group": "Fm-3m", "property": "orbital make-up of the electronic states", "method": {"name": "r²SCAN, with Löwdin's projections of the states", "program": "our DFT code", "known_error": "In our tests on 61 crystals, our DFT code and VASP agreed within 0.05 eV on a centre and 1 point on a share nine times in ten, but another choice of orbitals often changes a share by 10 to 60% of itself, and typically moves a centre by 0.1 eV, or by 0.3 for an early metal's d and 0.7 for a metal's p."}, "notes": ["Our DFT code projects the states on free atoms' orbitals, made orthogonal by Löwdin's method, and our own script averages over energy, so counts and shares are approximate.", "A shell's centre is the mean energy of the middle 80% of its filled states, over all its element's atoms, and its marks are the means around their 10% and 90% points. Its count includes its share of the bonds, so a formally empty shell has one too.", "Energies are from the Fermi level, and states are counted down to −12 eV, or −17 for Y 4d. A shell may have gaps between its marks, so its centre is a mean and needn't be a level. Weight in a distant band can pull a mark far out, and the centre too.", "Densities of states are of both spins, and are converged to about 5%, except beside narrow peaks and in dips. Those at the Fermi level are averaged over about 0.1 eV, so beside a steep edge they take in its tail.", "The rest of the states lies in shells that aren't named, such as most elements' outer s, or in no orbital, as between the atoms. Most metals' empty p shells aren't projected on, so their neighbours' counts and shares take in part of that weight.", "The d shell of Y is wide enough to take in part of the neighbours' states, so its weight in the filled states and at the Fermi level can be too high.", "These states are calculated without spin–orbit coupling, which would split Au 5d and Ir 5d."], "caution": "The crystal's structure or ground state is in some doubt; see the notes after the results.", "structure": {"cell": {"a": 6.995}, "sites": [["Y", "8c", 0.25, 0.25, 0.25], ["Ir", "4a", 0, 0, 0], ["Au", "4b", 0.5, 0.5, 0.5]], "relaxed_in": "r²SCAN", "starting_structure": "a calculated one from the Materials Project"}, "values": {"filled_shells": {"Y 4d": {"electrons_per_atom": 2.1, "centre_eV": -2.8, "lower_mark_eV": -5.4, "upper_mark_eV": -0.4}, "Ir 5d": {"electrons_per_atom": 8.2, "centre_eV": -2.37, "lower_mark_eV": -3.3, "upper_mark_eV": -1.5}, "Au 5d": {"electrons_per_atom": 9.6, "centre_eV": -5.28, "lower_mark_eV": -5.6, "upper_mark_eV": -4.3}}, "states_at_the_fermi_level_per_eV_per_atom": 0.51, "mean_states_per_eV_per_atom_in_ranges_from_the_fermi_level": {"−1.5 to 0 eV": 0.41, "−0.3 to 0 eV": 0.54, "0 to 0.3 eV": 0.51, "0 to 1.5 eV": 0.67}, "shares_at_the_fermi_level_percent": {"Y 4d": 51, "Ir 5d": 17, "Au 5d": 5, "the rest": 27}, "states_at_the_fermi_level_per_eV_per_atom_of_its_element": {"Y 4d": 0.52, "Ir 5d": 0.34, "Au 5d": 0.1}}, "ground_state": {"method": "r²SCAN", "program": "our DFT code", "energy_above_hull_meV_per_atom": 31, "magnetic_order": "none"}, "notes_on_the_results": {"notes": ["Within 1.5 eV of the Fermi level the density of states, per eV and atom and averaged over about 0.1 eV, is highest (0.96) at +1.30 eV. Within 1.5 eV of the Fermi level it is lowest (0.094) at −1.15 eV.", "The remaining notes are on the crystal's structure and ground state.", "Another structure of this formula, one from Alexandria in space group P4/mmm, lies 19 meV per atom below the crystal."]}, "run_times": {"this_property": ["Our DFT code, r²SCAN single point with density of states (4 atoms, 9×9×9 k-mesh, 16×16×16 k-mesh for the density of states): 10 s on 4 vCPUs (AMD EPYC)."]}}